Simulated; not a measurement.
{"formula": "YTa(PO4)2(SO4)", "space_group": "Cc", "property": "spin–orbit splittings at the band edges", "method": {"name": "r²SCAN with spin–orbit coupling", "program": "dft", "known_error": "In our tests on 11 semiconductors with no atom heavier than tellurium, r²SCAN's split-off energies were typically 5% under the measured ones (in Carrier and Wei, arXiv:cond-mat/0403409), while its gaps are usually too narrow, and its spin splittings have had only one test against measurement (Sakano et al., arXiv:1205.3005)."}, "notes": ["The bands, and so the gap, were made self-consistent with spin–orbit coupling, with no atom moved.", "Coordinates of k are in the reciprocal axes of the conventional cell.", "The remaining notes are on the crystal's structure and ground state.", "In a wide-gap oxide of Ti, V, Nb, Ta, Mo or W, the gap in r²SCAN is typically 0 to 15% below the measured edge of absorption, by our tests."], "structure": {"cell": {"a": 15.49, "b": 8.919, "c": 9.241, "beta": 124.73}, "sites": [["Y", "4a", -0.0028, 0.2492, -0.008], ["Ta", "4a", 0.2169, 0.2606, 0.6487], ["P", "4a", 0.127, 0.4715, 0.8352], ["P", "4a", 0.4659, 0.3663, 0.8308], ["S", "4a", 0.2442, 0.0811, 0.3408], ["O", "4a", 0.0519, 0.4377, 0.1772], ["O", "4a", 0.0778, 0.3578, 0.8857], ["O", "4a", 0.0671, 0.2121, 0.491], ["O", "4a", 0.1606, 0.1615, 0.1894], ["O", "4a", 0.2019, 0.4212, 0.4962], ["O", "4a", 0.2028, 0.3874, 0.7992], ["O", "4a", 0.2306, 0.084, 0.8046], ["O", "4a", 0.2407, 0.105, 0.4973], ["O", "4a", 0.345, 0.1248, 0.377], ["O", "4a", 0.3688, 0.2773, 0.7996], ["O", "4a", 0.4601, 0.4744, 0.3763], ["O", "4a", 0.4646, 0.3523, 0.6689]], "relaxed_in": "r²SCAN", "starting_structure": "a calculated one from the Materials Project"}, "values": {"r²SCAN_gap_without_the_coupling_eV": 3.66, "r²SCAN_gap_with_the_coupling_eV": 3.6, "valence_top_at": "zone-boundary point k = (1, 0, 0)", "conduction_bottom_at": "near k = (0.08, 0.08, 0)", "valence_spin_splitting_meV": 0, "valence_spin_splitting_coefficient_α_eV_Å": "under 0.05", "conduction_spin_splitting_meV": 10, "conduction_spin_splitting_coefficient_α_eV_Å": 0.09}, "ground_state": {"method": "r²SCAN", "program": "dft", "energy_above_hull_meV_per_atom": 36, "magnetic_order": "none"}, "notes_on_the_results": {"notes": ["Without the coupling, neither edge is a threefold level that lies clear of the other bands, so no split-off energy is given.", "Spins at the valence edge: the band's two branches lie within 1 meV of each other. Near the zone-boundary point k = (1, 0, 0) they have no splitting that is linear in k, or one with a coefficient under 0.05 eV Å.", "Spins at the conduction edge: the band's two branches lie 9.8 meV apart. The edge lies 0.072 Å⁻¹ from Γ, where time reversal makes them meet, and 1.4 meV lower than the band there. Near Γ they part by 2αk, with a linear coefficient α of 0.09 eV Å along [0 1 0] and next to nothing across it. The spins keep mostly to one axis, roughly along [1 0 3]. Their component along it makes up 98% of their squared length, with each direction of k weighted by its splitting squared. Rashba's pattern makes up 49% of the spins' squared length, with the same weights."]}, "run_times": {"this_property": ["r²SCAN+SOC single point with band energies (34 atoms, 24 k-points, with a search for the band edges over many further k-points): 2.4 min on 16 vCPUs (AMD EPYC)."]}}